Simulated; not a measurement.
{"series": "Capture at the levels of Fe_Ga–In_Ga in wurtzite GaN", "what_changes": "the charge", "about": "These values are gathered from the members' own records, and the series may have further members that aren't given here. A pair of members is compared in the methods that have both. The methods disagree on it if two put it in opposite orders, each by more than any stated margin, and it's otherwise too close to tell if one is within that margin. Signs are counted likewise. A percentage is null where the mean size is within the margin. Agreement between methods doesn't show that they're right.", "quantities": [{"quantity": "the level above the valence band, in eV", "methods_and_checks": ["DFT, in supercells of 120 to 224 sites, with the screened hybrid HSE06, r²SCAN with 1/ε∞ of exact exchange (DD-r²SCAN), the middle-range hybrid HISS and plain r²SCAN. Each has its own band edges and its own curves, along the line between the two charges' minima. A small v is a vacancy. HSE06's levels passed their lab check, missing 55 measured ones, mostly in Si, Ge and GaN, by 0.13 eV on average (10% of the gap), while HISS's and r²SCAN's failed it. HSE06's differences within a host missed by 0.14 eV, nearly their own mean size, its only three in oxides were about 0.4 eV too shallow, and no gate oxide or silicon nitride was checked."], "members": [{"member": "(+1/0)", "HSE06": 0.04, "HISS": 0.02, "r²SCAN": 0.07}, {"member": "(0/-1)", "note": "Its own record has further notes. It's outside the gap in r²SCAN.", "HSE06": 2.74, "DD-r²SCAN": 3.09, "HISS": 2.79, "r²SCAN": 2.5}]}, {"quantity": "the mean of the two charges' relaxation energies, in eV", "methods_and_checks": ["DFT, in supercells of 120 to 224 sites, with the screened hybrid HSE06, r²SCAN with 1/ε∞ of exact exchange (DD-r²SCAN), the middle-range hybrid HISS and plain r²SCAN. Each has its own band edges and its own curves, along the line between the two charges' minima. A small v is a vacancy. These missed their lab check: 20 in HSE06, mostly in GaN, were too large by 0.17 eV on average (53% of their mean), as an offset and not a factor, though changes within a host were good to 28%."], "members": [{"member": "(+1/0)", "note": "HSE06's, DD-r²SCAN's, HISS's and r²SCAN's rest on an extended curve.", "HSE06": 0.39, "DD-r²SCAN": 0.35, "HISS": 0.44, "r²SCAN": 0.35}, {"member": "(0/-1)", "note": "Its own record has further notes.", "HSE06": 0.54, "DD-r²SCAN": 0.55, "HISS": 0.62, "r²SCAN": 0.45}], "agreement": {"margin": 0.03, "all methods": {"on_each_member's_sign": {"agree": 2, "disagree": 0}, "on_each_pair's_order": {"disagree": 0}}, "DD-r²SCAN against HSE06": {"on_each_member's_sign": {"agree": 2, "disagree": 0}, "on_each_pair's_order": {"disagree": 0}, "mean_difference": -0.015, "mean_absolute_difference_as_percent_of_the_mean_size": 5.4, "mean_absolute_difference_in_changes_between_members_as_percent_of_their_mean_size": 33.3}, "HISS against HSE06": {"on_each_member's_sign": {"agree": 2, "disagree": 0}, "on_each_pair's_order": {"disagree": 0}, "mean_difference": 0.065, "mean_absolute_difference_as_percent_of_the_mean_size": 14.0, "mean_absolute_difference_in_changes_between_members_as_percent_of_their_mean_size": 20.0}, "r²SCAN against HSE06": {"on_each_member's_sign": {"agree": 2, "disagree": 0}, "on_each_pair's_order": {"disagree": 0}, "mean_difference": -0.065, "mean_absolute_difference_as_percent_of_the_mean_size": 14.0, "mean_absolute_difference_in_changes_between_members_as_percent_of_their_mean_size": 33.3}}}, {"quantity": "the classical barrier to capturing an electron, in eV, where the level is in the gap and the curves give one under 2.5", "methods_and_checks": ["DFT, in supercells of 120 to 224 sites, with the screened hybrid HSE06, r²SCAN with 1/ε∞ of exact exchange (DD-r²SCAN), the middle-range hybrid HISS and plain r²SCAN. Each has its own band edges and its own curves, along the line between the two charges' minima. A small v is a vacancy. These missed their lab check: half of 16 in HSE06 were 0.12 to 2.3 eV where the measured activation energy is under 0.09, so a high one doesn't show that the real capture is slow."], "members": [{"member": "(+1/0)"}, {"member": "(0/-1)", "note": "Its own record has further notes.", "HSE06": 0.0, "DD-r²SCAN": 0.0}]}, {"quantity": "the classical barrier to capturing a hole, in eV, where the level is in the gap and the curves give one under 2.5", "methods_and_checks": ["DFT, in supercells of 120 to 224 sites, with the screened hybrid HSE06, r²SCAN with 1/ε∞ of exact exchange (DD-r²SCAN), the middle-range hybrid HISS and plain r²SCAN. Each has its own band edges and its own curves, along the line between the two charges' minima. A small v is a vacancy. These missed their lab check: half of 16 in HSE06 were 0.12 to 2.3 eV where the measured activation energy is under 0.09, so a high one doesn't show that the real capture is slow."], "members": [{"member": "(+1/0)", "note": "HSE06's, DD-r²SCAN's and HISS's rest on an extended curve.", "HSE06": 0.07, "DD-r²SCAN": 0.01, "r²SCAN": 0.05}, {"member": "(0/-1)", "note": "Its own record has further notes."}]}]}